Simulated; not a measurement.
{"formula": "AlAsS3", "space_group": "C2/m", "property": "Seebeck coefficient against doping and temperature", "of": {"carriers": "holes"}, "method": {"name": "Boltzmann equation at a constant relaxation time, on r²SCAN's bands with spin–orbit coupling and without rVV10", "program": "The DFT code and BoltzTraP2 26.3.1", "known_error": "In our only tests with gaps over 1 eV in r²SCAN, on three oxides and TiCoSb, whose gaps reach 2.2 eV, it fell short of all 14 measured coefficients, typically by a third. Our checks add no k-points between the lines that a note describes, so a value can occasionally be off by several times what they show, above all where many bands cross near an edge, as in a supercell."}, "notes": ["Each mass is that of one parabolic band with as many holes and the same conductivity or Seebeck coefficient.", "While one sign of carrier conducts, the coefficient depends on how the relaxation time changes with energy, and not on its length. The second set of values has scattering in proportion to the density of states, which in doped crystals missed measurements by more, nearly always falling short, and sometimes had the wrong sign.", "The highest power factor is sought among the dopings of 10¹⁷ to 10²¹ per cm³ that give the coefficient the carriers' own sign, and leave the Fermi level within 0.5 eV of the gap.", "Doping only moves the Fermi level in the static crystal's bands, which is crude at 10²¹ per cm³. Phonon drag and polarons are left out, and whether the crystal can be so doped or so heated isn't calculated.", "The remaining notes are on the crystal's structure and ground state.", "The gap in r²SCAN+rVV10 is typically 20 to 30% too narrow, by our tests."], "caution": "Some of these results are doubtful; see the notes after them.", "structure": {"cell": {"a": 13.34, "b": 3.404, "c": 11.91, "beta": 126.68}, "sites": [["Al", "4i", 0.2398, 0, 0.3827], ["As", "4i", 0.2907, 0, 0.8881], ["S", "4i", 0.1245, 0, 0.4722], ["S", "4i", 0.3471, 0, 0.2534], ["S", "4i", 0.397, 0, 0.7976]], "relaxed_in": "r²SCAN+rVV10", "starting_structure": "a calculated one from the Alexandria database"}, "values": {"net_doping_per_cm3": [1e+18, 1e+19, 1e+20, 1e+21], "seebeck_coefficient_microvolt_per_K": {"300 K": [660, 462, 263, 71], "600 K": [712, 514, 315, 117], "900 K": [727, 548, 350, 155]}, "seebeck_coefficient_with_scattering_by_density_of_states_microvolt_per_K": {"300 K": [648, 450, 256, 74], "600 K": [706, 508, 310, 108], "900 K": [677, 533, 334, 132]}, "seebeck_coefficient_by_axis_microvolt_per_K": {"best conducting": {"300 K": [677, 479, 278, 71], "600 K": [716, 518, 318, 116], "900 K": [723, 550, 351, 154]}, "second": {"300 K": [622, 424, 229, 71], "600 K": [697, 499, 302, 118], "900 K": [736, 541, 343, 152]}, "third": {"300 K": [654, 456, 260, 80], "600 K": [723, 525, 326, 130], "900 K": [753, 568, 371, 179]}}, "conductivity_over_relaxation_time_1e18_per_ohm_m_s": {"300 K": [0.023, 0.23, 2.3, 19], "600 K": [0.019, 0.19, 1.9, 17], "900 K": [0.017, 0.17, 1.7, 15]}, "conductivity_over_relaxation_time_by_axis_1e18_per_ohm_m_s": {"best conducting": {"300 K": [0.046, 0.46, 4.6, 43], "600 K": [0.042, 0.42, 4.2, 37], "900 K": [0.037, 0.37, 3.6, 33]}, "second": {"300 K": [0.02, 0.2, 1.9, 12], "600 K": [0.014, 0.14, 1.4, 11], "900 K": [0.012, 0.12, 1.1, 9.9]}, "third": {"300 K": [0.0027, 0.027, 0.26, 2.1], "600 K": [0.0024, 0.024, 0.23, 2.1], "900 K": [0.0022, 0.022, 0.22, 2.0]}}, "undoped_seebeck_coefficient_microvolt_per_K": {"900 K": -504}, "undoped_seebeck_coefficient_with_scattering_by_density_of_states_microvolt_per_K": {"900 K": -729}, "undoped_seebeck_coefficient_by_axis_microvolt_per_K": {"best conducting": {"900 K": -583}, "second": {"900 K": 240}, "third": {"900 K": -87}}, "undoped_conductivity_over_relaxation_time_1e18_per_ohm_m_s": {"900 K": 0.0041}, "undoped_conductivity_over_relaxation_time_by_axis_1e18_per_ohm_m_s": {"best conducting": {"900 K": 0.011}, "second": {"900 K": 0.00096}, "third": {"900 K": 0.00037}}, "undoped_carriers_of_each_sign_per_cm3": {"900 K": 5.4e+16}, "fermi_level_below_the_valence_band_top_eV": {"300 K": [-0.14, -0.08, -0.02, 0.08], "600 K": [-0.33, -0.21, -0.09, 0.07], "900 K": [-0.53, -0.35, -0.17, 0.04]}, "conductivity_mass_in_electron_masses": {"300 K": [1.2, 1.2, 1.2, 1.5], "600 K": [1.4, 1.5, 1.5, 1.7], "900 K": [1.7, 1.7, 1.7, 1.9]}, "seebeck_mass_in_electron_masses": {"300 K": [3.6, 3.6, 3.5, 2.4], "600 K": [2.7, 2.7, 2.7, 2.2], "900 K": [2.4, 2.4, 2.3, 2.1]}, "highest_power_factor_over_relaxation_time_1e10_W_per_m_K2_s": {"300 K": 19, "600 K": 28, "900 K": 37}, "doping_at_that_power_factor_per_cm3": {"300 K": 3e+20, "600 K": 4e+20, "900 K": 7e+20}, "seebeck_coefficient_at_that_power_factor_microvolt_per_K": {"300 K": 181, "600 K": 186, "900 K": 183}, "gap_of_these_bands_eV": 1.41}, "ground_state": {"method": "r²SCAN+rVV10", "program": "dft", "energy_above_hull_meV_per_atom": 50, "magnetic_order": "none"}, "notes_on_the_results": {"notes": ["The undoped crystal's own electrons and holes change the coefficient by 10 μV/K or more up to 10¹⁸ per cm³ at 900 K, and the second set's often at heavier doping and lower temperature too. Those values hang on the gap, and on giving electrons and holes the same relaxation time. r²SCAN usually makes a gap too narrow. HSE06 gives these bands a gap of 1.98 eV.", "The bands have a gap of 1.41 eV, against a gap of 1.43 eV without spin–orbit coupling.", "Within 0.3 eV of their top, the valence bands have maxima at the zone-boundary point k = (0, 0, 0.5) (one valley), at the zone-boundary point k = (1, 0, −1) (one valley, 0.01 eV lower) and at the zone-boundary point k = (0, 0, 0.5) (one valley, 0.07 eV lower). Here k is in the reciprocal axes of the conventional cell. Valleys with a barrier of under 15 meV between them count as one. Where two bands cross, the interpolation can make the crossing look like a valley.", "The sums count the calculated bands' states within 1.2 eV of the band edges, with BoltzTraP2's limit on the Fermi function's argument (fd._FD_XMAX) set to 60. For the second set, our script finds the mean squared velocity at each energy in bins of 0.005 meV, on up to eight randomly shifted k-meshes.", "BoltzTraP2 interpolated the bands from 1,383 k-points that symmetry leaves distinct, and misses further points near the edges by about 1 meV. The crystal's lattice planes lie up to 9.6 Å apart, so each k-point near a band edge was put on a line of 12 across the zone, at right angles to those planes. As a check, the sums were repeated with lines of half as many, and with a Fourier series that is smoother from one line to the next, each time with other random shifts. That changes the given tables of Seebeck coefficients and conductivities by 3% or less, with a coefficient's size taken as at least 86 μV/K and at most 500.", "The undoped values hang on the gap, and the coefficient above all on the assumption that electrons and holes have the same relaxation time. At 900 K they hold only for a perfect crystal, since a real one's defects can outnumber so few carriers. At 300 and 600 K so few carriers cross the gap that they aren't given.", "The values without an axis are for grains of all orientations side by side. In so low a symmetry the axes are the conductivity's principal ones, which are found anew at each doping and temperature. It can conduct under 5% as well along the third as it does at best, so the coefficient there is of little use, and a few carriers of the other sign can set it.", "The remaining notes are on the crystal's structure and ground state.", "The crystal's relaxation moved far from the starting structure."]}, "run_times": {"this_property": ["r²SCAN single point, 2 runs (10 atoms): 9 s (48 k-points) and 18 s (225 k-points) on 4 vCPUs (AMD EPYC).", "r²SCAN single point with band energies, 4 runs (10 atoms, 48 k-points): from 9 s (bands at 15 k-points) to 18 s (bands at 90 k-points) on 4 vCPUs (AMD EPYC), summing to 48 s.", "r²SCAN+SOC single point with band energies (10 atoms, 48 k-points, bands at 64 k-points): 14 s on 16 vCPUs (AMD EPYC).", "r²SCAN+SOC single point with band energies (10 atoms, 48 k-points, bands at 144 k-points): 2.1 min on 4 vCPUs (AMD EPYC).", "r²SCAN+SOC single point with band energies, 2 runs (10 atoms, 48 k-points): 3 s (bands at 254 k-points) and 3 s (bands at 209 k-points) on one H100 GPU.", "r²SCAN+SOC single point with band energies, 3 runs (10 atoms, 48 k-points): from 34 s to 77 s (both of those: bands at 249 k-points) on 16 vCPUs (Intel Xeon), summing to 2.7 min.", "BoltzTraP2, band interpolation and Boltzmann transport, 3 runs (10 atoms, 10 bands): from 48 s to 1.7 min (both of those: 1,383 irreducible k-points) on 4 vCPUs (AMD EPYC), summing to 3.9 min.", "BoltzTraP2, band interpolation and search for valleys (10 atoms, 10 bands, 643 irreducible k-points): 38 s on 4 vCPUs (Intel Xeon).", "Together these used 78 vCPU-minutes and 7 s of an H100."]}}